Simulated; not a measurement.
{"formula": "C2H6MnO6", "space_group": "P2_1/c", "property": "band gap and magnetic moments under pressure", "method": {"name": "r²SCAN+U+rVV10 (U = 1.7 eV on Mn), from cells of slightly less and more volume with the shape and atoms relaxed, at 0 K", "program": "dft", "known_error": "In our tests of r²SCAN on nine mostly stiff crystals without moments, the gap's dE/d ln V was on average 1.0 eV from the measured one and its dE/dP 7 meV per GPa, though a soft crystal's error per GPa can be many times that, and those tests say nothing of a magnet's slopes."}, "notes": ["The remaining notes are on the crystal's structure and ground state.", "In our tests on oxides of divalent Mn or Ni, the gap in r²SCAN with a U was mostly too narrow, by up to 1.8 eV.", "r²SCAN+U+rVV10 can choose the wrong magnetic order, or give one to a crystal that really has none."], "caution": "Some of these results are doubtful; see the notes after them.", "values": {"gap_slope_with_pressure_meV_per_GPa": null, "gap_slope_with_log_volume_eV": null, "least_direct_gap_slope_with_log_volume_eV": null, "log_moment_slope_with_log_volume": 0.01, "hydrostatic_bulk_modulus_GPa": 23.9}, "structure": {"cell": {"a": 8.724, "b": 7.045, "c": 9.565, "beta": 98}, "sites": [["Mn", "2a", 0, 0, 0], ["Mn", "2d", 0.5, 0, 0.5], ["H", "4e", 0.0441, 0.1516, 0.2777], ["H", "4e", 0.1658, 0.0424, 0.624], ["H", "4e", 0.2086, 0.1027, 0.2347], ["H", "4e", 0.262, 0.6282, 0.4496], ["H", "4e", 0.2988, 0.088, 0.9815], ["H", "4e", 0.4031, 0.7572, 0.7494], ["C", "4e", 0.1658, 0.5974, 0.0726], ["C", "4e", 0.481, 0.1902, 0.2083], ["O", "4e", 0.0566, 0.7092, 0.0867], ["O", "4e", 0.0999, 0.1253, 0.1971], ["O", "4e", 0.2262, 0.002, 0.9249], ["O", "4e", 0.2759, 0.6361, 0.0041], ["O", "4e", 0.4111, 0.088, 0.2866], ["O", "4e", 0.4261, 0.2624, 0.5845]], "relaxed_in": "r²SCAN+U+rVV10 (U = 1.7 eV on Mn)", "starting_structure": "a measured one from the Crystallography Open Database"}, "ground_state": {"method": "r²SCAN+U+rVV10", "program": "dft", "energy_above_hull_meV_per_atom": 89, "band_gap_eV": 3.8, "magnetic_order": "antiferromagnetic"}, "notes_on_the_results": {"notes": ["With 2% less and more volume (steps of 0.02 in ln V), and the shape and atoms relaxed, in the same magnetic order, the pressure changes by +0.50 and −0.46 GPa, which is a bulk modulus of 23.9 GPa. Each 1% of volume changes a by 0.19%, b by 0.54% and c by 0.24%, and the angles too.", "The r²SCAN+U+rVV10 gap changes by −71 meV when squeezed and by +36 meV when stretched. Those make no single slope. The squeezed side alone gives a dE/d ln V of 3.55 eV and the stretched side 1.78, and neither counts as a result.", "The least direct gap changes by −79 meV when squeezed and by +35 meV when stretched. Those make no single slope. The squeezed side alone gives a dE/d ln V of 3.93 eV and the stretched side 1.75, and neither counts as a result.", "The integral of the spin density's size, which is 0.33 μB per atom, changes by −0.02% when squeezed and by +0.02% when stretched, so d ln m/d ln V is 0.01."]}, "run_times": {"this_property": ["r²SCAN+U+rVV10 relaxation in a fixed cell, 9 runs (60 atoms, 72 k-points, spin-polarised): from 89 s (3 steps) to 3.0 min (7 steps) on 16 vCPUs (AMD EPYC), summing to 21 min.", "r²SCAN+U+rVV10 single point with band energies, 3 runs (60 atoms, 72 k-points, spin-polarised): from 58 s to 70 s (both of those: bands at 50 k-points) on 16 vCPUs (AMD EPYC), summing to 3.1 min.", "Together these used 6.4 vCPU-hours."]}}